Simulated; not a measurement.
{"series": "CH3CH(CH3)NCHCHNC(CH3)CH3*, on the clean faces of conductors", "what_changes": "the face", "about": "These values are gathered from the members' own records, and the series may have further members that aren't given here. A pair of members is compared in the methods that have both. The methods disagree on it if two put it in opposite orders, each by more than any stated margin, and it's otherwise too close to tell if one is within that margin. Signs are counted likewise. A percentage is null where the mean size is within the margin. Agreement between methods doesn't show that they're right.", "quantities": [{"quantity": "the energy of 8 CH4(g) + 2 NH3(g) → CH3CH(CH3)NCHCHNC(CH3)CH3* + 11.5 H2(g), in eV", "methods_and_checks": ["Plane-wave PAW DFT. rev-vdW-DF2 made the structures and vibrations, from starts that learned potentials proposed, and r²SCAN+rVV10, optB88-vdW and RPBE are single points on those structures. optB88-vdW is close kin to rev-vdW-DF2, so their agreement shows little, and RPBE has no dispersion, so it binds large fragments too weakly. A star marks what is adsorbed. Each fragment is alone in its cell on a clean face, where a film that grows is crowded and rough. Energies are electronic, with no zero-point energy unless they say so. Against 9 binding energies of H, O and small molecules on Ru, Rh and Ir, derived from measurements, the mean absolute error was 0.33 eV (29% of the mean size) in rev-vdW-DF2, 0.49 (43%) in r²SCAN+rVV10, 0.33 (29%) in optB88-vdW and 0.29 (25%) in RPBE. In rev-vdW-DF2, all of them were too strong. RPBE's error is mostly that of NH₃ and two alkanes, which it binds too weakly or not at all. In rev-vdW-DF2, 7 differences between them of over 0.2 eV (0.61 on average) were 25% off, and 100% had the right sign. So rev-vdW-DF2 missed our pass mark (0.2 eV and 25%, with differences under 50% off and 85% right in sign). Trends between faces are barely tested. No measured case had a halogen, a precursor or a large ligand, or was on Mo or a compound."], "members": [{"member": "CoAl(110)", "rev-vdW-DF2": 5.63, "r²SCAN+rVV10": 6.44, "optB88-vdW": 5.63, "RPBE": 9.31}, {"member": "Ni(111)", "rev-vdW-DF2": 6.0, "r²SCAN+rVV10": 6.71, "optB88-vdW": 5.89, "RPBE": 9.7}, {"member": "NiSi(010)", "rev-vdW-DF2": 5.29, "r²SCAN+rVV10": 5.92, "optB88-vdW": 5.17, "RPBE": 8.96}, {"member": "NiSi(111)", "note": "It moves an atom of the slab by 0.86 Å, so it doesn't simply lie on the face as that was cut.", "rev-vdW-DF2": 5.61, "r²SCAN+rVV10": 6.27, "optB88-vdW": 5.53, "RPBE": 9.03}, {"member": "Ni₂Al₃(10-11)", "rev-vdW-DF2": 4.78, "r²SCAN+rVV10": 5.78, "optB88-vdW": 4.51, "RPBE": 8.05}], "agreement": {"margin": 0.05, "all methods but RPBE": {"on_each_member's_sign": {"agree": 5, "disagree": 0}, "on_each_pair's_order": {"agree": 9, "disagree": 0, "too_close_to_tell": 1}}, "all methods": {"on_each_member's_sign": {"agree": 5, "disagree": 0}, "on_each_pair's_order": {"agree": 9, "disagree": 0, "too_close_to_tell": 1}}, "r²SCAN+rVV10 against rev-vdW-DF2": {"on_each_member's_sign": {"agree": 5, "disagree": 0}, "on_each_pair's_order": {"agree": 9, "disagree": 0, "too_close_to_tell": 1}, "mean_difference": 0.762, "mean_absolute_difference_as_percent_of_the_mean_size": 14.0, "mean_absolute_difference_in_changes_between_members_as_percent_of_their_mean_size": 32.0}, "optB88-vdW against rev-vdW-DF2": {"on_each_member's_sign": {"agree": 5, "disagree": 0}, "on_each_pair's_order": {"agree": 9, "disagree": 0, "too_close_to_tell": 1}, "mean_difference": -0.116, "mean_absolute_difference_as_percent_of_the_mean_size": 2.1, "mean_absolute_difference_in_changes_between_members_as_percent_of_their_mean_size": 20.9}, "RPBE against rev-vdW-DF2": {"on_each_member's_sign": {"agree": 5, "disagree": 0}, "on_each_pair's_order": {"agree": 9, "disagree": 0, "too_close_to_tell": 1}, "mean_difference": 3.55, "mean_absolute_difference_as_percent_of_the_mean_size": 65.0, "mean_absolute_difference_in_changes_between_members_as_percent_of_their_mean_size": 40.3}}}]}